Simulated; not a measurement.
{"formula": "CeIClF", "space_group": "R3m", "property": "band gap", "method": {"name": "HSE06, without phonons or spin–orbit coupling", "program": "dft", "known_error": "We have no test on such magnets, and in our tests on 44 magnetic insulators of 3d metals HSE06 missed the measured gap by 0.7 eV on average."}, "notes": ["Whether the gap is direct is judged in the zone of the magnetic cell, which is 4 times as large as the crystal's primitive cell and folds its bands.", "Spin–orbit coupling, which is left out, splits a partly filled f shell, and may change this gap markedly.", "The remaining notes are on the crystal's structure and ground state.", "r²SCAN leaves the 4f electron of trivalent Ce at the Fermi level, which can make an insulator a metal. A partly filled 4f shell has several states in r²SCAN, and a calculation can end in one that is up to 0.1 eV per atom above the lowest.", "r²SCAN+rVV10 can choose the wrong magnetic order, or give one to a crystal that really has none."], "caution": "The crystal's structure or ground state is in some doubt; see the notes after the results.", "values": {"band_gap_eV": 4.02, "gap_type": "indirect, but nearly direct", "least_direct_gap_eV": 4.04, "band_gap_with_spin_orbit_eV": null}, "structure": {"cell": {"a": 4.185, "c": 21.287}, "sites": [["Ce", "3a", 0, 0, 0], ["I", "3a", 0, 0, 0.2274], ["Cl", "3a", 0, 0, 0.4131], ["F", "3a", 0, 0, 0.667]], "relaxed_in": "r²SCAN+rVV10", "starting_structure": "a calculated one from the Alexandria database"}, "ground_state": {"method": "r²SCAN+rVV10", "program": "dft", "energy_above_hull_meV_per_atom": 3, "band_gap_eV": 1.05, "band_gap_with_spin_orbit_eV": 0.97, "magnetic_order": "antiferromagnetic", "kind_of_order_is_decided_in_this_method": false}, "notes_on_the_results": {"notes": ["HSE06 with spin–orbit coupling isn't set up here for magnets. The change that the coupling makes in r²SCAN+rVV10 would leave a gap of 3.94 eV, but what it does to this partly filled shell there needn't hold in HSE06.", "The remaining notes are on the crystal's structure and ground state.", "The magnetic order is undecided, since the states that were compared may fill their orbitals differently."]}, "run_times": {"this_property": ["HSE06 single point with band energies, with its SCF unconverged, 2 runs (16 atoms, 20 k-points, bands at 7 k-points, spin-polarised): 69 s to 3.6 min each on 16 vCPUs.", "PBEsol+U single point, 2 runs (16 atoms, 6 k-points, spin-polarised): 31 s to 3.5 min each on 4 vCPUs (Intel Xeon).", "PBEsol+U search for the lowest filling of the orbitals (16 atoms, 6 k-points, spin-polarised, light settings): 1.7 min on 4 vCPUs (Intel Xeon).", "HSE06 single point with band energies (16 atoms, 20 k-points, bands at 7 k-points, spin-polarised): 17 min on 16 vCPUs (Intel Xeon).", "Together these used 6.3 vCPU-hours."]}}